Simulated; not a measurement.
{"formula": "Pd8InSb2", "space_group": "C2/m", "property": "Mössbauer parameters", "of": {"nucleus": "121Sb"}, "method": {"name": "r²SCAN", "program": "dft", "known_error": "In our tests its isomer shifts missed 16 measured ones by 0.5 mm/s on average, and its quadrupole couplings missed 83 measured ones of various elements, three of them Sb's, by 10% in the median."}, "notes": ["The parameters are for atoms at rest. Velocities are for the γ ray of 37.13 keV. The coupling is eQVzz, for the ground level's tabulated quadrupole moment Q of −543 mb (Stone, IAEA, INDC(NDS)-0833, 2021).", "The isomer shift is against InSb, from the density at the nucleus by a straight line that is fitted to the measured shifts of 16 sites. In our tests that line put InSb itself at +0.47 mm/s, and not at zero. How well it ranks similar crystals hasn't been tested.", "Spin–orbit coupling is left out, which can move the gradients at and beside In and Sb. In our tests it moved some heavy elements' by next to nothing, and Bi's in Bi₂Se₃ by over half."], "structure": {"cell": {"a": 14.855, "b": 4.115, "c": 6.425, "beta": 110.36}, "sites": [["Pd", "4i", 0.0882, 0, 0.459], ["Pd", "4i", 0.1744, 0, 0.9308], ["Pd", "4i", 0.3417, 0, 0.7701], ["Pd", "4i", 0.466, 0, 0.2519], ["In", "2a", 0, 0, 0], ["Sb", "4i", 0.3036, 0, 0.3306]], "relaxed_in": "r²SCAN", "starting_structure": "a calculated one from the Alexandria database"}, "values": {"sites": {"Sb": {"isomer_shift_mm_per_s": 1.09, "quadrupole_coupling_mm_per_s": 3.71, "Vzz_1e21_V_per_m2": -8.45, "asymmetry": 0.42, "Vzz_axis": "towards a neighbouring Pd"}}}, "ground_state": {"method": "r²SCAN", "program": "dft", "energy_above_hull_meV_per_atom": 43, "magnetic_order": "none"}, "notes_on_the_results": {"notes": ["By Löwdin's projections, Sb's valence shell holds 1.57 s and 3.23 p electrons, of which the p orbital along the axis of Vzz holds 1.13 electrons, and the two across it 1.05 each on average. These counts move charge from anions to cations, so they compare only between sites with like neighbours, and to about 0.03 electron. In our tests an imbalance of under 0.2 electron followed the gradient poorly. In a few test crystals an s electron was worth about −19 mm/s of shift, and a p electron +1."]}, "run_times": {"this_property": ["r²SCAN single point with electric field gradients, 2 runs (11 atoms): 20 s (512 k-points) and 30 s (1,080 k-points) on 16 vCPUs (AMD EPYC).", "r²SCAN single point (11 atoms, 512 k-points): 22 s on 16 vCPUs (AMD EPYC).", "Together these used 19 vCPU-minutes."]}}